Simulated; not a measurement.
{"formula": "LaN", "space_group": "Fm-3m", "property": "sound speeds, the Debye temperature, and rough estimates of the thermal conductivity", "method": {"name": "Christoffel's equation for sound, starting from the crystal as relaxed in r²SCAN", "program": "VASP 6.6.1", "run_in": "r²SCAN", "by_quantity": ["Debye temperature, longitudinal speed of sound, transverse speed of sound: r²SCAN, from the elastic constants"], "in_general": "The elastic constants, from strained cells in the ground state's own method, give the speeds and the Debye temperature. Cahill's model gives the conductivity of a glass, and Slack's formula a rough one for the crystal, with no scattering calculated and the anharmonicity guessed from Poisson's ratio. In our test on 51 measured crystals, with r²SCAN's elastic constants, Slack's was typically off by a factor of 2.6, either way. The ground state's own program gives the stresses. Our own scripts fit the elastic constants to them, and apply the published formulas."}, "structure": {"cell": {"a": 5.307}, "sites": [["La", "4a", 0, 0, 0], ["N", "4b", 0.5, 0.5, 0.5]], "relaxed_in": "r²SCAN", "starting_structure": "a measured one from the Crystallography Open Database"}, "values": {"longitudinal_sound_speed_of_a_polycrystal_in_km/s": 5.77, "shear_sound_speed_of_a_polycrystal_in_km/s": 3.25, "Debye_mean_of_the_sound_speeds_in_km/s": 3.61, "highest_sound_speed_in_any_direction_in_km/s": 5.82, "lowest_sound_speed_in_any_direction_in_km/s": 3.15, "acoustic_impedance_of_a_polycrystal_in_MRayl": 39.2, "Debye_temperature_from_the_elastic_constants_in_K": 405, "least_lattice_thermal_conductivity_at_300_K_by_Cahill's_model_in_W/(m_K)": 0.86, "lattice_thermal_conductivity_at_300_K_by_Slack's_formula_in_W/(m_K)": 35.6}, "notes_on_the_results": {"notes": ["Sound, from the elastic constants by VASP's r²SCAN: in a polycrystal 5.77 km/s lengthwise and 3.25 in shear, from a bulk modulus of 131 GPa, a shear modulus of 71.7 GPa and a density of 6.80 g/cm³. Its acoustic impedance is 39.2 MRayl.", "The three waves' speeds in km/s are 5.70, 3.31 and 3.31 along a. Over all directions they range from 3.15 to 5.82.", "Debye temperature: 405 K, from a mean speed of 3.61 km/s, which is over the single crystal's directions and weights the slowest waves most.", "Cahill's model gives 0.86 W/(m K) at 300 K for the conductivity that its lattice would have as a glass, which is roughly the least that it could have.", "Slack's formula gives 36 W/(m K) at 300 K, for 2 atoms in the primitive cell and a Grüneisen parameter of 1.59, which is only guessed from Poisson's ratio, 0.27. No scattering of phonons was calculated."]}, "run_times": {"this_calculation": ["The learned potential PET-OMat, finite-difference Hessian to precondition DFT's relaxation, 2 runs (2 atoms): 1 s each on 4 vCPUs (Intel Xeon).", "VASP, r²SCAN relaxation in a fixed cell for the elastic constants, 2 runs (2 atoms, 22×22×22 k-mesh, 1 step): 1.9 to 3.9 min each on 16 vCPUs (AMD EPYC).", "Together these used 93 vCPU-minutes."]}}